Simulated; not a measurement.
{"material": "amorphous Zn₃₈Sn₂₉Zr₂₈Ga₅ oxide", "family": "amorphous oxide semiconductors", "design": {"base": "Zn", "second": "Sn", "second_percent": 29, "third": "Ga", "third_percent": 5, "fourth": "Zr", "fourth_percent": 28}, "nominal_atomic_percent": {"Ga": 1.93, "O": 61.46, "Sn": 11.18, "Zn": 14.64, "Zr": 10.79}, "method": "One cell of this glass, which learned potentials quenched from the melt and DFT then relaxed. One cell's values scatter about the glass's. Springs kept the hot anions from pairing. So fast a quench leaves more disorder than a real glass has, and the composition may really crystallise or unmix. VASP then calculated the cells in r²SCAN+rVV10 at one k-point, without spin. A cell counts as relaxed if no force is over 0.15 eV/Å. A learned potential proposes how the ions follow a strain or a field, and directions in which it slides are pinned. That can leave one cell's modulus a fifth too high. The moduli are Voigt's averages, an upper bound. Neighbours are counted within 1.32 times the cation's usual distance to its three nearest anions, and their means are over the cations. The mean bond length averages each kind of bond's median. The formation energy is from the elements' crystals and molecules, whose runs had their own cutoff and k-meshes, with no correction. The electrons' responses are plain r²SCAN's. The spectrum is of independent electrons on a finer mesh, with the empty bands raised by HSE06's shift. Tauc's line is fitted where α is 30,000 to 200,000 per cm, and no gap is given where it ends well below the cells' lowest transitions. The index is at 633 nm, from ε∞ in a finite field, with that spectrum's dispersion.", "check_against_measurements": {"summary": "Against measurements on dense films and bulk glasses of oxides and oxynitrides, this method's mean error, and its root-mean-square error in a change, were: density 1% low and 5% (45 cases); Young's modulus 18% low and 21% (29 cases); index 1% high and 3% (34 cases); dielectric constant κ 3% low and 37% (76 cases); Tauc gap 13% low and 23% (31 cases, and 1 with no value). Over amorphous materials of all sorts, they were 1% high and 2% for 50 bond lengths, and 1% high and 13% for 53 coordination numbers. No formation energy or thermal conductivity was compared.", "properties": {"density": {"bar": "met", "least_change_taken_as_resolved": "12%"}, "Young's modulus": {"bar": "missed, with an error in a change of 21% (23% among films), against a bar of 11% and 64% for predicting no change", "least_change_taken_as_resolved": "26%"}, "refractive index": {"bar": "missed, with an error in a change of 4.1% among films, against a bar of 3.5% and 19% for predicting no change", "least_change_taken_as_resolved": "7%"}, "dielectric constant κ": {"bar": "missed, with an error in a change of 37% (45% among films), against a bar of 15% and 90% for predicting no change", "least_change_taken_as_resolved": "57%"}, "mean bond length": {"bar": "missed, with an error in a change of 2.7% among films, against a bar of 2% and 22% for predicting no change", "least_change_taken_as_resolved": "4%"}, "mean coordination number": {"bar": "missed, with an error in a change of 13% (15% among films), against a bar of 10% and 69% for predicting no change", "least_change_taken_as_resolved": "17%"}}}, "atoms_in_the_cell": {"Ga": 2, "O": 61, "Sn": 11, "Zn": 14, "Zr": 11}, "density_g_per_cm3": 5.898, "youngs_modulus_gpa": 116.107, "mean_coordination": 5.421, "mean_bond_length_angstrom": 2.06, "formation_energy_ev_per_atom": -2.337, "bulk_modulus_gpa": 121.691, "shear_modulus_gpa": 43.292, "failures": [], "structure_from_the_learned_potential": {"cubic_cell_side_angstrom": 10.685, "positions_angstrom": {"Ga": [[9.195, 4.76, 3.016], [8.891, 7.879, 0.379]], "O": [[6.768, 7.205, 8.486], [8.893, 3.204, 3.8], [5.047, 9.431, 8.848], [8.42, 4.743, 1.346], [6.26, 0.401, 10.475], [8.758, 8.679, 3.723], [9.592, 0.727, 1.171], [5.396, 6.94, 2.8], [2.332, 8.266, 9.746], [9.631, 10.5, 6.647], [7.265, 7.583, 1.248], [1.638, 9.711, 6.854], [6.672, 3.401, 5.339], [5.729, 6.313, 5.716], [1.439, 6.334, 7.132], [4.727, 2.062, 8.382], [9.449, 2.806, 10.255], [3.621, 1.572, 5.68], [10.241, 8.686, 1.279], [4.916, 7.054, 10.644], [3.944, 2.316, 0.458], [0.889, 1.524, 5.35], [10.147, 4.88, 8.592], [6.027, 0.989, 6.35], [8.732, 0.527, 4.139], [4.198, 7.013, 7.779], [3.484, 5.032, 9.719], [7.215, 9.731, 7.368], [5.363, 1.242, 3.435], [6.11, 4.601, 10.548], [2.996, 5.249, 2.015], [1.623, 0.221, 0.98], [10.522, 0.212, 9.077], [2.343, 7.716, 1.892], [1.097, 4.581, 4.734], [9.356, 5.49, 6.167], [2.523, 2.379, 3.02], [0.993, 6.194, 10.471], [4.97, 9.659, 1.482], [8.037, 6.013, 3.796], [3.329, 9.792, 3.786], [0.071, 5.342, 2.203], [8.967, 6.352, 10.12], [1.288, 3.359, 10.619], [9.882, 8.081, 8.391], [8.15, 7.761, 6.22], [5.625, 4.259, 2.729], [7.39, 4.686, 8.042], [7.991, 9.258, 10.148], [4.096, 9.133, 6.243], [0.579, 7.442, 4.384], [2.177, 3.747, 7.005], [3.032, 6.866, 4.703], [4.637, 4.447, 7.566], [0.828, 10.05, 3.7], [10.038, 2.659, 6.995], [1.866, 1.557, 8.777], [7.933, 1.252, 8.79], [6.897, 2.165, 1.618], [6.32, 9.2, 4.826], [3.9, 4.188, 5.068]], "Sn": [[9.802, 10.099, 2.716], [6.553, 5.572, 1.496], [0.715, 0.827, 7.248], [8.95, 9.855, 8.462], [7.976, 1.528, 0.199], [8.187, 9.748, 5.438], [2.284, 2.899, 4.911], [0.335, 4.544, 6.792], [5.936, 8.866, 10.642], [2.924, 6.487, 0.292], [1.62, 6.078, 3.279]], "Zn": [[7.395, 5.136, 5.512], [5.214, 1.018, 1.442], [3.226, 8.911, 8.12], [9.665, 2.052, 5.04], [8.642, 3.175, 8.303], [0.905, 7.246, 8.786], [1.413, 9.02, 0.643], [9.458, 7.045, 4.853], [3.864, 3.473, 2.027], [6.907, 2.703, 3.466], [4.088, 8.365, 2.565], [2.21, 0.51, 2.798], [7.021, 7.817, 3.371], [4.875, 5.563, 4.031]], "Zr": [[5.095, 2.879, 6.367], [1.993, 8.828, 5.042], [3.291, 5.698, 6.532], [8.642, 6.398, 8.005], [5.834, 8.035, 6.751], [4.848, 0.071, 4.873], [5.559, 5.587, 8.973], [5.972, 0.513, 8.39], [3.203, 3.036, 9.485], [10.238, 4.802, 0.077], [0.575, 1.49, 10.538]]}}, "structure_relaxed_by_dft": {"cubic_cell_side_angstrom": 10.691, "positions_angstrom": {"Ga": [[9.153, 4.816, 3.041], [8.921, 7.862, 0.437]], "O": [[6.775, 7.229, 8.523], [8.907, 3.19, 3.714], [5.076, 9.434, 8.837], [8.383, 4.879, 1.369], [6.381, 0.293, 10.48], [8.752, 8.706, 3.758], [9.535, 0.684, 1.175], [5.403, 6.952, 2.814], [2.391, 8.253, 9.802], [9.689, 10.426, 6.609], [7.265, 7.628, 1.26], [1.655, 9.743, 6.901], [6.651, 3.395, 5.287], [5.702, 6.343, 5.743], [1.469, 6.298, 7.165], [4.653, 2.028, 8.338], [9.501, 2.829, 10.395], [3.622, 1.574, 5.64], [10.276, 8.662, 1.334], [4.979, 6.98, 0.008], [3.963, 2.28, 0.427], [0.893, 1.535, 5.339], [10.103, 4.809, 8.613], [6.025, 0.977, 6.335], [8.721, 0.558, 4.14], [4.192, 7.025, 7.802], [3.523, 5.015, 9.735], [7.26, 9.82, 7.405], [5.37, 1.174, 3.399], [6.226, 4.577, 10.452], [2.986, 5.224, 2.033], [1.563, 0.215, 1.008], [10.38, 0.292, 9.055], [2.346, 7.693, 1.911], [1.107, 4.591, 4.753], [9.405, 5.516, 6.21], [2.524, 2.377, 3.009], [1.027, 6.151, 10.476], [4.871, 9.636, 1.359], [8.045, 6.035, 3.922], [3.325, 9.776, 3.781], [0.058, 5.363, 2.226], [9.01, 6.37, 10.108], [1.317, 3.342, 10.618], [10.028, 8.003, 8.312], [8.16, 7.808, 6.301], [5.599, 4.283, 2.676], [7.35, 4.753, 7.865], [8.073, 9.167, 10.08], [4.083, 9.132, 6.241], [0.581, 7.459, 4.42], [2.19, 3.724, 7.019], [3.026, 6.879, 4.716], [4.639, 4.441, 7.542], [0.82, 10.062, 3.74], [10.033, 2.652, 6.968], [1.807, 1.534, 8.797], [7.739, 1.606, 8.832], [6.826, 2.205, 1.576], [6.315, 9.185, 4.861], [3.901, 4.194, 5.053]], "Sn": [[9.81, 10.106, 2.734], [6.469, 5.609, 1.417], [0.683, 0.848, 7.236], [9.032, 9.696, 8.405], [7.966, 1.594, 0.201], [8.159, 9.804, 5.441], [2.281, 2.909, 4.894], [0.353, 4.533, 6.823], [5.98, 8.843, 10.614], [2.948, 6.457, 0.323], [1.619, 6.09, 3.296]], "Zn": [[7.382, 5.118, 5.629], [5.207, 0.964, 1.403], [3.234, 8.951, 8.143], [9.679, 2.093, 5.001], [8.615, 3.249, 8.244], [1.011, 7.215, 8.816], [1.443, 9.013, 0.679], [9.474, 7.077, 4.924], [3.862, 3.444, 2.004], [6.906, 2.694, 3.431], [4.102, 8.378, 2.565], [2.217, 0.505, 2.807], [7.045, 7.773, 3.415], [4.905, 5.554, 4.032]], "Zr": [[5.089, 2.868, 6.344], [1.985, 8.842, 5.074], [3.309, 5.702, 6.524], [8.657, 6.414, 8.026], [5.831, 8.059, 6.78], [4.841, 0.052, 4.873], [5.554, 5.582, 8.936], [5.991, 0.566, 8.409], [3.169, 3.02, 9.481], [10.239, 4.806, 0.11], [0.53, 1.492, 10.555]]}}, "run_times": ["melt and quench on the learned potential PET-MAD-S 1.6 (with VASP's single points, to correct its pressure), 6 runs (99 to 101 atoms): 2,956 to 6,099 s each on 16 vCPUs (AMD EPYC, Intel Xeon).", "r²SCAN+rVV10 relaxation in VASP, 6 runs (99 to 101 atoms): 945 to 6,906 s each on 16 vCPUs (AMD EPYC, Intel Xeon).", "r²SCAN response to a field in VASP, 4 runs (99 to 101 atoms): 1,332 to 4,484 s each on 16 vCPUs (AMD EPYC, Intel Xeon).", "r²SCAN+rVV10 force constants in VASP, 4 runs (99 to 101 atoms): 1,968 to 3,233 s each on 16 vCPUs (AMD EPYC, Intel Xeon).", "r²SCAN+rVV10 elastic constants in VASP, 6 runs (99 to 101 atoms): 2,638 to 5,246 s each on 16 vCPUs (AMD EPYC, Intel Xeon).", "HSE06 levels in VASP, 4 runs (99 to 101 atoms): 338 to 441 s each on 16 vCPUs (AMD EPYC).", "r²SCAN optical spectrum in VASP, 4 runs (99 to 101 atoms): 1,235 to 2,851 s each on 16 vCPUs (AMD EPYC, Intel Xeon)."]}